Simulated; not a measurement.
{"formula": "MgMnN2", "space_group": "R-3m", "property": "altermagnetism and spin splitting", "method": {"name": "r²SCAN", "program": "dft", "known_error": "Its classing of a given order agreed with a second analysis for all 137 antiferromagnets in our tests, so it is as sure as the calculated order and structure."}, "notes": ["These values belong to the calculated collinear order, which may well not be the real one, and another order would have others.", "The remaining notes are on the crystal's structure and ground state.", "r²SCAN can choose the wrong magnetic order, or give one to a crystal that really has none."], "caution": "The crystal's structure or ground state is in some doubt; see the notes after the results.", "values": {"is_altermagnet": false, "largest_spin_moment_within_a_sphere_μB": 2.56}, "structure": {"cell": {"a": 2.92, "c": 14.7}, "sites": [["Mg", "3a", 0, 0, 0], ["Mn", "3b", 0, 0, 0.5], ["N", "6c", 0, 0, 0.2413]], "relaxed_in": "r²SCAN", "starting_structure": "a calculated one from the Materials Project"}, "ground_state": {"method": "r²SCAN", "program": "dft", "energy_above_hull_meV_per_atom": 0, "magnetic_order": "antiferromagnetic"}, "notes_on_the_results": {"notes": ["In the calculated order, spins are opposed in 2/3 of the Mn–Mn pairs at 2.92 Å. The real crystal's pattern can be another.", "It isn't an altermagnet, since a translation takes one spin's atoms to the other's, which makes the two spins' bands the same at every k-point. None of the orders that were searched is one.", "The remaining notes are on the crystal's structure and ground state.", "A non-collinear magnetic order, of which none was calculated, is likely to be lower.", "In its magnetic order, a distortion strains the crystal by up to 0.2% and shifts atoms by up to 0.02 Å, which is averaged out in the structure that is given.", "Without a U, the gap in r²SCAN of a compound with moments on an open d shell can be several times too narrow."]}}